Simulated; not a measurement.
{"formula": "LaYMg6", "space_group": "P-6m2", "property": "electric field gradients and quadrupole couplings", "method": {"name": "r²SCAN", "program": "dft", "known_error": "In our tests on 74 crystals, 83 quadrupole couplings of various elements lay typically 10% from the measured ones, and within 25% four times in five, though small ones can be far off."}, "notes": ["The gradients are for atoms at rest. Vzz is the tensor's principal value of largest size. A coupling is the size of eQVzz/h, for the isotope's tabulated quadrupole moment Q (Stone, IAEA, INDC(NDS)-0833, 2021). A site's number counts its element's sites in the structure's order."], "caution": "Some of these results are doubtful; see the notes after them.", "values": {"sites": {"La": {"Vzz_1e21_V_per_m2": 4.67, "asymmetry": 0.02, "Vzz_axis": "along c", "isotope": "139La", "quadrupole_coupling_size_MHz": 23.3, "highest_NQR_line_MHz": 4.98}, "Y": {"Vzz_1e21_V_per_m2": 2.96, "asymmetry": 0.01}, "Mg1": {"Vzz_1e21_V_per_m2": 0.66, "asymmetry": 0.41, "isotope": "25Mg", "quadrupole_coupling_size_MHz": 3.16, "highest_NQR_line_MHz": 0.919}, "Mg2": {"Vzz_1e21_V_per_m2": -0.88, "asymmetry": 0.79, "isotope": "25Mg", "quadrupole_coupling_size_MHz": 4.24, "highest_NQR_line_MHz": 1.16}}}, "structure": {"cell": {"a": 6.81, "c": 5.227}, "sites": [["La", "1a", 0, 0, 0], ["Y", "1d", "1/3", "2/3", 0.5], ["Mg", "3j", 0.5042, 0.4958, 0], ["Mg", "3k", 0.8253, 0.1747, 0.5]], "relaxed_in": "r²SCAN", "starting_structure": "a calculated one from the Materials Project"}, "ground_state": {"method": "r²SCAN", "program": "dft", "energy_above_hull_meV_per_atom": 40, "magnetic_order": "none"}, "notes_on_the_results": {"notes": ["At Y, Mg1 and Mg2, a coarser mesh of k-points may change the gradient by up to a quarter, or by 0.04 × 10²¹ V/m² where it is small.", "The remaining notes are on the crystal's structure and ground state.", "The crystal's relaxation began in space group Amm2 with 8 atoms in the primitive cell, and ended within 0.03 Å of the higher symmetry of space group P-6m2.", "Another structure of this formula, one from the Materials Project in space group R-3m, lies 36 meV per atom below the crystal."]}, "run_times": {"this_property": ["r²SCAN single point with electric field gradients, 2 runs (8 atoms): 18 s (864 k-points) and 32 s (1,920 k-points) on 16 vCPUs (Intel Xeon)."]}}